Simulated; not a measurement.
{"formula": "NaTl3Ce2Se6", "space_group": "C2/m", "property": "refractive index and optical absorption", "method": {"name": "r²SCAN+rVV10 by independent particles, moved to HSE06's gap, without excitons, local fields, phonons or spin–orbit coupling", "program": "dft", "known_error": "In our tests on 54 crystals with direct gaps over 1.2 eV, it missed the refractive index measured below the gap by 3% on average, while Abbe numbers were about a quarter too high, and absorption near the edge was often only half the measured."}, "notes": ["If p, d or f levels of Tl form a band edge, spin–orbit coupling mixes them, which can brighten a weak or forbidden transition, though not one that parity forbids. r²SCAN+rVV10 misplaces the f levels of Ce, so the transitions from or to them are unreliable.", "The onsets share the error of HSE06's gap. In our three tests on gaps that end in an empty f level, HSE06 without spin–orbit coupling lay 0 to 1.1 eV above the measured optical gap.", "Coordinates of k are in the reciprocal axes of the conventional cell.", "The remaining notes are on the crystal's structure and ground state.", "r²SCAN leaves the 4f electron of trivalent Ce at the Fermi level, which can make an insulator a metal. A partly filled 4f shell has several states in r²SCAN, and a calculation can end in one that is up to 0.1 eV per atom above the lowest.", "Without spin–orbit coupling, a narrow gap in r²SCAN+rVV10 of a compound of Sb, Te, Hg or Tl can be too wide as well as too narrow."], "caution": "Some of these results are doubtful; see the notes after them.", "structure": {"cell": {"a": 7.332, "b": 12.661, "c": 7.937, "beta": 107.54}, "sites": [["Na", "2a", 0, 0, 0], ["Tl", "2d", 0, 0.5, 0.5], ["Tl", "4h", 0, 0.1583, 0.5], ["Ce", "4g", 0, 0.3323, 0], ["Se", "4i", 0.2846, 0, 0.7968], ["Se", "8j", 0.2493, 0.1778, 0.2152]], "relaxed_in": "r²SCAN+rVV10", "starting_structure": "a calculated one from the Alexandria database"}, "values": {"refractive_index_at_long_wavelengths": 2.95, "electronic_permittivity": 8.7, "refractive_index_at_589_nm": 3.89, "refractive_index_at_589_nm_by_polarisation": {"at 5° from a": 3.78, "along b": 3.89, "nearly perpendicular to the ab plane": 3.99}, "birefringence_at_long_wavelengths": 0.088, "birefringence_at_589_nm": 0.214, "abbe_number": null, "onset_of_direct_absorption_at_1_per_μm_eV": 1.54, "onset_above_band_gap_eV": 0.37, "onset_of_direct_absorption_at_10_per_μm_eV": 1.94, "direct_absorption_at_589_nm_per_μm": 20, "efficiency_of_an_ideal_solar_cell_0.5_μm_thick_by_direct_absorption_percent": 23.2}, "ground_state": {"method": "r²SCAN+rVV10", "program": "dft", "energy_above_hull_meV_per_atom": 6, "magnetic_order": "none"}, "notes_on_the_results": {"notes": ["Every transition is moved up by 0.53 eV, which makes the least direct gap 1.16 eV, as in HSE06. That is also its band gap.", "The transition across r²SCAN+rVV10's least direct gap, at the zone-boundary point k = (0, 0, 0.5), is forbidden or nearly so: its Kane energy 2|p|²/m is under 0.01 eV. No transition at that point up to 3.0 eV higher has a mean Kane energy of 1 eV.", "Direct absorption that is under 1 per μm, but can still matter in a thick piece, begins at the least direct gap of 1.16 eV.", "The polarisations' onsets lie close together: their spread, from where one reaches 1 per μm to where all do, is 0.02 eV.", "Up to 8 eV, the mean ε₂, smoothed by 0.1 eV, has peaks of 8.2 at 2.3 eV and 12 at 5.2 eV.", "Light of 589 nm lies above the direct gap, so the index there is the real part of a complex one, which we haven't tested and which can change fast with the wavelength. The mean index doesn't rise from 656 nm to 486, where it is 3.71 and 2.99, so it has no Abbe number.", "Sunlight (AM1.5G) offers 41.7 mA/cm² above the band gap of 1.16 eV, of which a film 500 nm thick on a mirror, with no reflection at its front, absorbs 29.2. With only the radiative loss of a perfect absorber with that gap, a film's efficiency would be 23.2%.", "Spin–orbit coupling, which is left out, narrows the least direct gap by 0.12 eV, and may move the onsets by as much.", "The remaining notes are on the crystal's structure and ground state.", "Its Ce comes out tetravalent, with no moment, which is doubtful in a compound without N, O, F or Cl: in our tests Ce was trivalent in all 30 such compounds that had a gap and a measured structure, though most of their formulas ask for that. So the real crystal, if it exists, may have moments on Ce, and then a narrower gap or none, whatever the method's usual error."]}, "run_times": {"this_property": ["HSE06 single point with band energies (12 atoms, 45 k-points, bands at 7 k-points): 6.8 min on 16 vCPUs (Intel Xeon).", "r²SCAN+rVV10 single point with independent-particle optics (12 atoms, 100 k-points, 171 bands, k·p interpolation between the k-points): 33 s on 16 vCPUs (Intel Xeon).", "r²SCAN+rVV10 single point with independent-particle optics (12 atoms, 100 k-points, 1 k-point for the optics, 44 empty bands): 42 s on 16 vCPUs (Intel Xeon).", "Together these used 2.2 vCPU-hours."]}}